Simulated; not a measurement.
{"formula": "Cu10MgO2(PO4)6", "space_group": "P-1", "property": "magnetic ground state among collinear orders", "method": {"name": "r²SCAN", "program": "dft", "known_error": "On insulators without a U in our tests, it told rightly whether a magnet has a net moment or is an antiferromagnet in 124 of 135, missed measured ordered moments by 0.4 μB on average, and gave an order to 9 of 22 that really have none. Its competing phases and elements may have used any of our builds. Put on one zero, their energies agreed within 0.13 meV per atom in nine of ten, but about one magnetic run in fifty ended in another state."}, "notes": ["The moments are spins alone, and a site's is that within a sphere whose radius is about 0.4 of its atom's shortest bond.", "A label such as Cu5 counts that element's sites, in the structure's order."], "caution": "Some of these results are doubtful; see the notes after them.", "structure": {"cell": {"a": 6.184, "b": 8.132, "c": 9.818, "alpha": 91.42, "beta": 90.62, "gamma": 91.25}, "sites": [["Cu", "2i", 0.0057, 0.3615, 0.7124], ["Cu", "2i", 0.2544, 0.7136, 0.9557], ["Cu", "2i", 0.2555, 0.6444, 0.581], ["Cu", "2i", 0.2564, 0.9291, 0.3893], ["Cu", "2i", 0.4969, 0.6424, 0.2839], ["Mg", "1a", 0, 0, 0], ["P", "2i", 0.2462, 0.34, 0.3897], ["P", "2i", 0.2493, 0.0087, 0.7263], ["P", "2i", 0.2523, 0.3578, 0.9878], ["O", "2i", 0.0405, 0.3996, 0.3147], ["O", "2i", 0.0466, 0.1168, 0.7138], ["O", "2i", 0.0515, 0.2432, 0.0096], ["O", "2i", 0.228, 0.9279, 0.8673], ["O", "2i", 0.2354, 0.5226, 0.0655], ["O", "2i", 0.2455, 0.1561, 0.3965], ["O", "2i", 0.2474, 0.4114, 0.5389], ["O", "2i", 0.2497, 0.6989, 0.3841], ["O", "2i", 0.2541, 0.8809, 0.609], ["O", "2i", 0.2566, 0.4023, 0.8326], ["O", "2i", 0.4443, 0.257, 0.0278], ["O", "2i", 0.4526, 0.4041, 0.3172], ["O", "2i", 0.4588, 0.115, 0.7216]], "relaxed_in": "r²SCAN", "starting_structure": "a calculated one from the Materials Project"}, "values": {"magnetic_order": "antiferromagnetic", "kind_of_order_is_decided_in_this_method": true, "net_moment_μB_per_formula_unit": 0.0, "site_moments_μB": {"Cu5": [0.66, -0.66], "Cu4": [0.67, -0.67], "Cu2": [0.68, -0.68], "Cu3": [0.68, -0.68], "Cu1": [0.66, -0.66], "O12": [0.04, -0.04], "O13": [0.08, -0.08], "O11": [0.05, -0.05], "O5": [0.07, -0.07], "O10": [0.07, -0.07], "O4": [0.04, -0.04], "O7": [0.08, -0.08], "O8": [0.04, -0.04], "O6": [0.03, -0.03], "O3": [0.04, -0.04], "O1": [0.04, -0.04]}, "list_of_orders": [{"order": "the ground state's order (spins opposed in all of the Cu1–Cu4 pairs at 2.96 Å, none of the Cu4–Cu5 pairs at 2.97 Å and all of the Cu2–Cu5 pairs at 3.60 Å)", "energy_meV_per_magnetic_atom": -9.6}, {"order": "spins opposed in none of the Cu1–Cu4 pairs at 2.96 Å, all of the Cu4–Cu5 pairs at 2.97 Å and all of the Cu2–Cu5 pairs at 3.60 Å", "energy_meV_per_magnetic_atom": -9.4}, {"order": "spins opposed in all of the Cu1–Cu4 pairs at 2.96 Å, all of the Cu4–Cu5 pairs at 2.97 Å and none of the Cu2–Cu5 pairs at 3.60 Å", "energy_meV_per_magnetic_atom": -9.1}, {"order": "parallel spins", "energy_meV_per_magnetic_atom": 0}]}, "ground_state": {"method": "r²SCAN", "program": "dft", "energy_above_hull_meV_per_atom": 38}, "notes_on_the_results": {"notes": ["By their coarse meshes of k-points, the list's energies can be several meV off.", "The crystal's relaxation began in space group P1 with 43 atoms in the primitive cell, and ended within 0.03 Å of the higher symmetry of space group P-1.", "Spins are parallel out to 2.96 Å, and opposed in all of the Cu1–Cu4 pairs at 2.98 Å and in all of the Cu3–Cu4 pairs at 3.02 Å.", "This is the lowest state found from 59 collinear starts. The list's distances and energies, per Cu, are from rougher runs with fewer k-points, on the structure relaxed from parallel spins. With the two compared states relaxed and with the full k-points, this state lies 10.9 meV per Cu below parallel spins. The list leaves out further states, from −8.6 up.", "Without a U, the gap in r²SCAN of a compound with moments on an open d shell can be several times too narrow."]}}